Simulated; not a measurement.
{"conductor": "W (bcc)", "boundary": "Σ3 (111)[1-10] symmetric tilt boundary", "disorientation_deg": 60.0, "guest": "Co", "series": ["The resistance that guests add to the Σ3 (111)[1-10] symmetric tilt boundary of W (bcc)", "The resistance that Co adds to conductors' grain boundaries"], "method": "Landauer transmission at zero bias between two semi-infinite perfect crystals, from plane-wave PAW DFT in our DFT code, in r²SCAN, PBEsol, LAK (the meta-GGA of Lebeda, Aschebrock and Kümmel) and PBEsol+SOC (with spin–orbit coupling), all on one structure. The junction's potential comes from a slab of 54 atoms, with about 15 Å or more of each crystal, k-points that span 38 Å or more, a Gaussian smearing of 0.1 eV and no search for lower electronic states. Each crystal's potential comes from a bulk run of its own. The plane waves fade out smoothly around 510 eV in r²SCAN, 390 eV in PBEsol, 570 eV in LAK and 390 eV in PBEsol+SOC. The conductance per area, G, is averaged over the electrons' energies at 300 K, with the atoms at rest, and is summed over 1,582 inequivalent k-points in r²SCAN, which the program refined. With G₁ and G₂ the perfect crystals' ballistic conductances, the specific resistance is 1/G − (1/G₁ + 1/G₂)/2, a formula that takes the arriving electrons' directions to be randomised. 1 fΩ m² is 10⁻¹⁵ Ω m². Those sizes and methods are of the cell with 5.75 guests per nm². The clean boundary has the same cutoffs, in its own repeat.", "structure_found_by": "The clean boundary is flat, ordered and at 0 K. 3,312 trials on interatomic potentials, ranked by the learned potential PET-MAD, proposed its forms. r²SCAN relaxed the best in a periodic bicrystal, whose boundaries are about 14 Å apart, and this is the lowest that ended soundly, or the simplest that ties with it. It was then set between two perfect crystals at r²SCAN's lattice, which were held at the offset of that bicrystal's grains, and r²SCAN relaxed the 20 Å between them again, in a slab with about 7 Å or more of each. At 1.44 guests per nm², a learned potential proposed the guest's sites, r²SCAN relaxed 5 of them, and the lowest sound one was taken. Each denser cell starts from that site in a smaller repeat, with no new search, so it needn't be the lowest form at its coverage, and whether it would form wasn't calculated. Every cell was relaxed as a bicrystal with guests at one of its two boundaries, whose grains could part and slide, and then between perfect crystals as the clean one was. The guests are an ordered array, and not a random one. The dilute guest had no moment over 0.1 μB, so no cell has spin.", "tests": "On 15 ordered grain boundaries in 11 conductors, 25 Å of each crystal in the slab changed the resistance by at most 0.5%. Relaxing a region about 10 Å thicker around each of those boundaries changed its resistance by at most 2%. As a second code, SIESTA with TBtrans repeated 200 of our smaller ordered boundaries in PBEsol, on the same structures and by the same formula. Of those, 95 had a guest, and 183 were drawn at random. It gave no result on 2 more. Our DFT code's whole resistance differed from SIESTA's by a median 1.3%, and by at most 20%. In seven null tests, in which the guest was the host's own atom in a shaken supercell, the resistance came within 1.5% of the clean boundary's, and our margin for a real change is twice that. Without the refined run, what the guests add in the main method moved by a median 0.2% of the clean boundary's resistance, and by at most 3%, in 51 cells of 19 cases. A null test at copper's coherent twin was then 3.6% off, so without that run the margin is 7% at a boundary that reflects under a tenth.", "lab_check": "We found no usable measurement of what a known amount of an impurity adds to a boundary's resistance. On elemental metals' clean boundaries this method missed its lab check, as in earlier studies, since real polycrystals resisted up to several times as much.", "the_dilute_site": {"about": "A negative energy favours the boundary over the guest's lowest site in the bulk. In 20 tests, twice the area moved such an energy by about 0.04 eV on average (3 to 6% of the mean size), and by 0.2 eV at most. The lab check above isn't of these energies.", "sort": "an added atom", "distance_from_the_boundary's_plane_A": 0.0, "segregation_energy_eV": {"r²SCAN": -1.55, "PBEsol": -1.93, "RPBE": -1.65}}, "by_coverage": [{"guests_per_nm2": 1.44, "guests'_spacing_along_their_rows_and_between_those_A": [9.0, 7.7], "doubts": ["Some of these results are doubtful; see the notes after them."], "results": {"r²SCAN": {"specific_resistance_fOhm_m2": 1.19, "conductance_per_fOhm_m2": 0.4207, "perfect_crystal's_ballistic_conductance_per_fOhm_m2": 0.845, "percent_of_channels_reflected": 50.2, "program's_estimate_of_the_k_sum's_error_in_the_conductance_percent": 0.8}, "PBEsol": {"specific_resistance_fOhm_m2": 1.11, "conductance_per_fOhm_m2": 0.4578, "perfect_crystal's_ballistic_conductance_per_fOhm_m2": 0.929, "percent_of_channels_reflected": 50.7, "program's_estimate_of_the_k_sum's_error_in_the_conductance_percent": 0.8}, "LAK": {"specific_resistance_fOhm_m2": 1.43, "conductance_per_fOhm_m2": 0.3583, "perfect_crystal's_ballistic_conductance_per_fOhm_m2": 0.737, "percent_of_channels_reflected": 51.4, "program's_estimate_of_the_k_sum's_error_in_the_conductance_percent": 0.8}, "PBEsol+SOC": {"specific_resistance_fOhm_m2": 1.25, "conductance_per_fOhm_m2": 0.3972, "perfect_crystal's_ballistic_conductance_per_fOhm_m2": 0.79, "percent_of_channels_reflected": 49.7, "program's_estimate_of_the_k_sum's_error_in_the_conductance_percent": 0.8}}, "clean_boundary's_specific_resistance_fOhm_m2": {"r²SCAN": 1.47, "PBEsol": 1.41, "LAK": 1.67, "PBEsol+SOC": 1.44}, "added_resistance_fOhm_m2": {"r²SCAN": -0.28, "PBEsol": -0.3, "LAK": -0.24, "PBEsol+SOC": -0.19}, "added_as_percent_of_the_clean": {"r²SCAN": -19, "PBEsol": -22, "LAK": -14, "PBEsol+SOC": -13}, "agreement": "All 4 methods with a value have it lower the resistance, by 13% to 22%.", "in_r²SCAN": {"guest's_neighbours_within_1.25_times_its_shortest_bonds_A": {"W": [2.26, 2.26, 2.59, 2.59, 2.59]}, "widening_over_the_clean_boundary_A": 0.14, "grains'_slide_from_the_start_A": 0.0, "largest_change_in_a_distance_under_3.5_A_from_the_start_A": 0.03, "guest's_Bader_charge_e": -0.69}, "notes_on_the_results": {"doubts": ["In r²SCAN and PBEsol and LAK and PBEsol+SOC this cell or the clean one lacks the second, refined self-consistent run, so their difference is less sure."]}}, {"guests_per_nm2": 2.87, "guests'_spacing_along_their_rows_and_between_those_A": [4.5, 7.8], "doubts": ["Some of these results are doubtful; see the notes after them."], "results": {"r²SCAN": {"specific_resistance_fOhm_m2": 1.1, "conductance_per_fOhm_m2": 0.4371, "perfect_crystal's_ballistic_conductance_per_fOhm_m2": 0.845, "percent_of_channels_reflected": 48.3, "program's_estimate_of_the_k_sum's_error_in_the_conductance_percent": 0.7}, "PBEsol": {"specific_resistance_fOhm_m2": 1.03, "conductance_per_fOhm_m2": 0.4747, "perfect_crystal's_ballistic_conductance_per_fOhm_m2": 0.93, "percent_of_channels_reflected": 48.9, "program's_estimate_of_the_k_sum's_error_in_the_conductance_percent": 0.8}, "LAK": {"specific_resistance_fOhm_m2": 1.29, "conductance_per_fOhm_m2": 0.3783, "perfect_crystal's_ballistic_conductance_per_fOhm_m2": 0.737, "percent_of_channels_reflected": 48.6, "program's_estimate_of_the_k_sum's_error_in_the_conductance_percent": 0.6}, "PBEsol+SOC": {"specific_resistance_fOhm_m2": 1.17, "conductance_per_fOhm_m2": 0.4107, "perfect_crystal's_ballistic_conductance_per_fOhm_m2": 0.792, "percent_of_channels_reflected": 48.2, "program's_estimate_of_the_k_sum's_error_in_the_conductance_percent": 0.8}}, "clean_boundary's_specific_resistance_fOhm_m2": {"r²SCAN": 1.47, "PBEsol": 1.41, "LAK": 1.67, "PBEsol+SOC": 1.44}, "added_resistance_fOhm_m2": {"r²SCAN": -0.37, "PBEsol": -0.38, "LAK": -0.39, "PBEsol+SOC": -0.27}, "added_as_percent_of_the_clean": {"r²SCAN": -25, "PBEsol": -27, "LAK": -23, "PBEsol+SOC": -19}, "agreement": "All 4 methods with a value have it lower the resistance, by 19% to 27%.", "in_r²SCAN": {"guest's_neighbours_within_1.25_times_its_shortest_bonds_A": {"W": [2.27, 2.27, 2.57, 2.57, 2.61]}, "widening_over_the_clean_boundary_A": 0.27, "grains'_slide_from_the_start_A": 0.0, "largest_change_in_a_distance_under_3.5_A_from_the_start_A": 0.15, "guest's_Bader_charge_e": -0.69}, "notes_on_the_results": {"doubts": ["In r²SCAN and PBEsol and LAK and PBEsol+SOC this cell or the clean one lacks the second, refined self-consistent run, so their difference is less sure."]}}, {"guests_per_nm2": 5.75, "guests'_spacing_along_their_rows_and_between_those_A": [4.5, 3.9], "doubts": ["Some of these results are doubtful; see the notes after them."], "results": {"r²SCAN": {"specific_resistance_fOhm_m2": 1.22, "conductance_per_fOhm_m2": 0.4162, "perfect_crystal's_ballistic_conductance_per_fOhm_m2": 0.844, "percent_of_channels_reflected": 50.7, "program's_estimate_of_the_k_sum's_error_in_the_conductance_percent": 0.7}, "PBEsol": {"specific_resistance_fOhm_m2": 1.1, "conductance_per_fOhm_m2": 0.4591, "perfect_crystal's_ballistic_conductance_per_fOhm_m2": 0.93, "percent_of_channels_reflected": 50.6, "program's_estimate_of_the_k_sum's_error_in_the_conductance_percent": 0.7}, "LAK": {"specific_resistance_fOhm_m2": 1.44, "conductance_per_fOhm_m2": 0.3576, "perfect_crystal's_ballistic_conductance_per_fOhm_m2": 0.737, "percent_of_channels_reflected": 51.5, "program's_estimate_of_the_k_sum's_error_in_the_conductance_percent": 0.9}, "PBEsol+SOC": {"specific_resistance_fOhm_m2": 1.23, "conductance_per_fOhm_m2": 0.4013, "perfect_crystal's_ballistic_conductance_per_fOhm_m2": 0.791, "percent_of_channels_reflected": 49.3, "program's_estimate_of_the_k_sum's_error_in_the_conductance_percent": 0.9}}, "clean_boundary's_specific_resistance_fOhm_m2": {"r²SCAN": 1.47, "PBEsol": 1.41, "LAK": 1.67, "PBEsol+SOC": 1.44}, "added_resistance_fOhm_m2": {"r²SCAN": -0.25, "PBEsol": -0.31, "LAK": -0.23, "PBEsol+SOC": -0.21}, "added_as_percent_of_the_clean": {"r²SCAN": -17, "PBEsol": -22, "LAK": -14, "PBEsol+SOC": -15}, "agreement": "All 4 methods with a value have it lower the resistance, by 14% to 22%.", "in_r²SCAN": {"guest's_neighbours_within_1.25_times_its_shortest_bonds_A": {"W": [2.3, 2.3, 2.59, 2.59, 2.59]}, "widening_over_the_clean_boundary_A": 0.47, "grains'_slide_from_the_start_A": 0.0, "largest_change_in_a_distance_under_3.5_A_from_the_start_A": 0.26, "guest's_Bader_charge_e": -0.69}, "notes_on_the_results": {"doubts": ["In r²SCAN and PBEsol and LAK and PBEsol+SOC this cell or the clean one lacks the second, refined self-consistent run, so their difference is less sure."]}}], "the_boundary": {"about": "In r²SCAN, for the clean boundary in the periodic bicrystal. A bond joins atoms within 3.83 Å. An atom is disturbed if its neighbours lie, as a root mean square, over a tenth of the shortest bond from their places in either grain.", "lattice_constants_A": [3.169, 3.169, 3.169], "energy_J_m2": 2.584, "excess_volume_A3_per_A2": 0.36, "repeat's_area_A2": 17.4, "the_boundary's_plane_is": "a mirror", "disturbed_atoms_per_nm2": 28.7, "net_bonds_missing_per_nm2": 23.0, "shortest_distances_A": {"bicrystal": {"W–W": 2.49}, "bulk": {"W–W": 2.74}}}, "structure_at_5.75_guests_per_nm2": {"guest's_place_among_the_atoms_between_counted_from_0": 11, "repeat_in_the_plane_A": [[4.4816, 0.0, 0.0], [2.2408, 3.8812, 0.0]], "lower_crystal": {"fills_the_heights_below_A": 4.307, "vectors_A": [[2.2408, -3.8812, 0.0], [4.4816, 0.0, 0.0], [2.2408, -1.2937, 0.9148]], "atoms_A": [["W", 4.478, 2.589, 6.594]]}, "atoms_between_A": [["W", 2.238, 1.295, 4.762], ["W", -0.003, 0.002, 5.68], ["W", 4.479, 2.589, 6.59], ["W", 2.238, 1.295, 7.517], ["W", -0.002, 0.002, 8.427], ["W", 4.479, 2.589, 9.343], ["W", 2.239, 1.295, 10.266], ["W", -0.002, 0.002, 11.185], ["W", 4.48, 2.589, 12.028], ["W", 2.239, 1.296, 12.999], ["W", -0.003, 0.003, 14.324], ["Co", 4.479, 2.59, 14.324], ["W", 2.238, 1.296, 15.649], ["W", 4.479, 2.59, 16.62], ["W", -0.003, 0.003, 17.463], ["W", 2.237, 1.297, 18.382], ["W", 4.478, 2.591, 19.304], ["W", 4.478, 0.004, 20.221], ["W", 2.236, 1.298, 21.131], ["W", 4.477, 2.592, 22.058], ["W", 4.477, 0.005, 22.968], ["W", 2.235, 1.299, 23.885]], "upper_crystal": {"fills_the_heights_above_A": 24.341, "vectors_A": [[-2.2408, 3.8812, 0.0], [-4.4816, 0.0, 0.0], [-2.2408, 1.2937, 0.9148]], "atoms_A": [["W", 2.235, 1.299, 21.139]]}}, "run_times": ["r²SCAN relaxation between two leads, in our DFT code, 2 runs (37 to 38 atoms): 25 to 116 s each on 16 vCPUs (AMD EPYC, Intel Xeon 6975P-C).", "r²SCAN relaxation of a bicrystal and its third vector, in our DFT code, 2 runs (120 to 121 atoms): 77 to 467 s each on 32 vCPUs (Intel Xeon).", "r²SCAN relaxation between two leads, in our DFT code, 2 runs (75 to 149 atoms): 264 to 1,106 s each on 32 vCPUs (AMD EPYC 9755, Intel Xeon).", "r²SCAN transmission in our DFT code, 2 runs (107 to 213 atoms): 3,582 to 10,137 s each on 32 vCPUs (AMD EPYC 9755).", "PBEsol transmission in our DFT code, 2 runs (107 to 213 atoms): 3,061 to 9,004 s each on 32 vCPUs (AMD EPYC 9755).", "LAK transmission in our DFT code, 2 runs (107 to 213 atoms): 6,677 to 12,554 s each on 32 vCPUs (AMD EPYC, Intel Xeon).", "PBEsol+SOC transmission in our DFT code, 2 runs (107 to 213 atoms): 641 to 2,464 s each on one H100.", "r²SCAN transmission in our DFT code, 2 runs (53 to 54 atoms): 263 to 2,203 s each on 16 vCPUs (AMD EPYC 9755, Intel Xeon 6975P-C).", "PBEsol transmission in our DFT code, 2 runs (53 to 54 atoms): 172 to 1,706 s each on 16 vCPUs (AMD EPYC, Intel Xeon 6975P-C).", "LAK transmission in our DFT code, 2 runs (53 to 54 atoms): 334 to 1,866 s each on 16 vCPUs (Intel Xeon, Intel Xeon 6975P-C).", "PBEsol+SOC transmission in our DFT code, 2 runs (53 to 54 atoms): 510 to 10,005 s each on 32 vCPUs (Intel Xeon).", "r²SCAN relaxation of a bicrystal and its third vector, in our DFT code, 4 runs (30 to 61 atoms): 18 to 281 s each on 16 vCPUs (AMD EPYC 9755, Intel Xeon Platinum 8488C)."]}